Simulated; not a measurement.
{"formula": "Pr3Ag4Sn4", "space_group": "Immm", "property": "optical response and colour of a metal", "method": {"name": "r²SCAN", "program": "our DFT code", "known_error": "In our tests on 21 metals, its reflectance near 633 nm missed the measured one by 4 percentage points in the median, but by 19 to 28 in copper, TiN and AuAl₂, and in an earlier test by 38 in VN."}, "notes": ["The spectrum is that of independent particles, without local fields or spin–orbit coupling. The free electrons' damping isn't calculated, but taken as 0.1 eV. The transitions between bands are smeared by 0.1 eV, and their lifetimes, which would smooth peaks and dips, are left out.", "A reflectance is a flat surface's at normal incidence, and the colour is that of its mirror reflection in daylight. They and ε are means over polarisations. The film is free-standing and has that mean ε, and the sunlight is AM1.5G. The sphere is far smaller than the wavelength, and a value for a range is a mean over photon energy. The dip is the lowest clear local minimum from 390 to 750 nm, and its place is only rough.", "r²SCAN puts the filled d bands of Ag too high, so any transitions from them begin too low, in a true metal by some tenths of an eV. The 4f electrons of Pr are held in the core, so every transition from or to them is missing.", "The lowest plasmon is taken as the first energy at which ε₁ rises through zero with an ε₂ under 2, or under 5 if that zero is sharp. The strongest peak of energy loss can lie far higher. Over 8 eV ε₁ often grazes zero, so the plasmon can be many eV wide, and another zero could have counted. Its energy hasn't been tested against measurement.", "The remaining notes are on the crystal's structure and ground state.", "Pr is calculated as trivalent, with its 4f electrons held in the core, so their moment and levels are left out. Its PAW file is pslibrary's, regenerated with an added f projector that was set by agreement with VASP.", "The ground state's values with spin–orbit coupling are our DFT code's without it, plus the changes that VASP finds in r²SCAN, since our DFT code can't add it with our PAW files that hold 4f electrons in the core."], "structure": {"cell": {"a": 4.696, "b": 7.403, "c": 15.606}, "sites": [["Pr", "2a", 0, 0, 0], ["Pr", "4j", 0.5, 0, 0.3696], ["Ag", "8l", 0, 0.3067, 0.3304], ["Sn", "4h", 0, 0.1935, 0.5], ["Sn", "4i", 0, 0, 0.2156]], "relaxed_in": "r²SCAN", "starting_structure": "a calculated one from the Materials Project"}, "values": {"unscreened_plasma_energy_of_free_electrons_eV": 2.87, "least_unscreened_plasma_energy_over_polarisations_eV": 2.15, "polarisation_of_plasmon_and_onset": "along a", "lowest_plasmon_eV": 12.41, "interband_onset_eV": null, "reflectance_percent": {"450 nm": 51, "550 nm": 48, "633 nm": 47, "650 nm": 47}, "permittivity_at_633_nm": {"ε1": 7.0, "ε2": 18}, "dip_in_reflectance": {"wavelength_nm": 630, "reflectance_percent": 47}, "interband_ε2": {"0.5 eV": 35, "0.75 eV": 20, "1 eV": 16, "1.25 eV": 19, "1.5 eV": 24, "2 eV": 18, "3 eV": 19, "5 eV": 6.5}, "colour_CIELAB": {"L*": 75, "a*": 0, "b*": -3, "C*": 3}, "sunlight_absorbed_by_an_opaque_piece_percent": 50, "daylight_through_a_10_nm_film_percent": 24, "width_of_hyperbolic_range_eV": 0.0, "absorption_of_a_small_sphere_in_water_um2_per_um3": {"400 to 700 nm": 12, "700 to 1350 nm": 4.9}, "mean_interband_ε2_from_800_to_2500_nm": 21}, "ground_state": {"method": "r²SCAN", "program": "our DFT code", "energy_above_hull_meV_per_atom": 0, "magnetic_order_without_4f_moments": "none"}, "notes_on_the_results": {"notes": ["The free electrons' plasma energy is 2.87 eV (3.6 along a, 2.7 along b and 2.2 along c). The plasmon is given for light polarised along a, where the crystal conducts best. That polarisation's ε₁ first rises through zero at 0.90 eV, but with an ε₂ of 16 that is too damped to count as a plasmon. The lowest zero that is sharp, or has little loss, is the plasmon at 12.41 eV.", "Up to 8 eV, the mean ε₂ of the transitions between bands has a local peak of 26 at 1.4 eV. For light polarised along a, the ε₂ of the transitions between bands is already over 1 at 0.3 eV, the lowest energy that is looked at, so no onset is given. A clear window, in which it stays under 1 just above the plasmon, is looked for only where the plasmon lies under 5 eV.", "At 633 nm, depending on the polarisation, it reflects 45% along a, 46% along b and 49% along c, a contrast of 3 points by the unrounded values.", "The absorption of a small sphere of it in water has no strong, clear peak between 0.5 and 5 eV, but rises to 84 μm² per μm³ by 5 eV. The sphere's plasmon needs ε₁ near −3.5 and a small ε₂.", "From 0.31 eV to 0.89 eV, ε₁ is negative for one polarisation and positive for another, and that is the widest of several such stretches. But to count as hyperbolic it has to be larger in size than ε₂ in both, and no such range is 0.05 eV wide. Within that stretch it comes nearest at 0.70 eV, where ε is −12 + 25i along a, −7.2 + 30i along b and 10 + 21i along c."]}, "run_times": {"this_property": ["Our DFT code, r²SCAN single point with independent-particle optics (11 atoms, 240 k-points, 91 empty bands): 52 min on 4 vCPUs (AMD EPYC)."]}}